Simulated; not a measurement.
{"conductor": "RuAl (CsCl type)", "boundary": "Σ31 (7-32)[11-2] symmetric tilt boundary", "disorientation_deg": 52.2, "series": ["The resistance of grain boundaries in RuAl (CsCl type): symmetric tilt about [11-2]", "The resistance of the Σ31 (7-32)[11-2] symmetric tilt boundary in cubic conductors"], "method": "Landauer transmission at zero bias between two semi-infinite perfect crystals, from plane-wave PAW DFT in our DFT code, in r²SCAN, PBEsol and LAK (the meta-GGA of Lebeda, Aschebrock and Kümmel), all on one structure. The junction's potential comes from a slab of 258 atoms, with about 15 Å or more of each crystal, k-points that span 57 Å or more, Fermi–Dirac occupations at 300 K and no search for lower electronic states. Each crystal's potential comes from a bulk run of its own. The plane waves fade out smoothly around 450 eV in r²SCAN, 360 eV in PBEsol and 570 eV in LAK. The conductance per area, G, is averaged over the electrons' energies at 300 K, with the atoms at rest, and is summed over 295 inequivalent k-points in r²SCAN, which the program refined. With G₁ and G₂ the perfect crystals' ballistic conductances, the specific resistance is 1/G − (1/G₁ + 1/G₂)/2, a formula that takes the arriving electrons' directions to be randomised. 1 fΩ m² is 10⁻¹⁵ Ω m². In r²SCAN, PBEsol and LAK we left out the program's second self-consistent run, at 300 K and on refined k-points.", "structure_found_by": "The clean boundary is flat, ordered and at 0 K. 390 trials on interatomic potentials, ranked by the learned potential PET-MAD, proposed its forms, at the crystal's own composition. r²SCAN relaxed the best in a periodic bicrystal, whose boundaries are about 12 Å apart, and this is the lowest that ended soundly, or the simplest that ties with it. It was then set between two perfect crystals at r²SCAN's lattice, which were held at the offset of that bicrystal's grains, and r²SCAN relaxed the 19 Å between them again, in a slab with about 7 Å or more of each.", "tests": "On 15 ordered grain boundaries in 11 conductors, 25 Å of each crystal in the slab changed the resistance by at most 0.5%. Relaxing a region about 10 Å thicker around each of those boundaries changed its resistance by at most 2%. As a second code, SIESTA with TBtrans repeated 200 of our smaller ordered boundaries in PBEsol, on the same structures and by the same formula. Of those, 95 had a guest, and 183 were drawn at random. It gave no result on 2 more. Our DFT code's whole resistance differed from SIESTA's by a median 1.3%, and by at most 20%.", "lab_check": "We found no usable measurement of the resistance of a boundary or fault in such a compound. On elemental metals' clean boundaries this method missed its lab check, as in earlier studies, since real polycrystals resisted up to several times as much.", "doubts": ["Some of these results are doubtful; see the notes after them."], "results": {"r²SCAN": {"specific_resistance_fOhm_m2": 0.808, "conductance_per_fOhm_m2": 0.6442, "perfect_crystal's_ballistic_conductance_per_fOhm_m2": 1.34, "percent_of_channels_reflected": 52.1, "program's_estimate_of_the_k_sum's_error_in_the_conductance_percent": 0.7}, "PBEsol": {"specific_resistance_fOhm_m2": 0.774, "conductance_per_fOhm_m2": 0.6589, "perfect_crystal's_ballistic_conductance_per_fOhm_m2": 1.34, "percent_of_channels_reflected": 51.0, "program's_estimate_of_the_k_sum's_error_in_the_conductance_percent": 0.7}, "LAK": {"specific_resistance_fOhm_m2": 0.863, "conductance_per_fOhm_m2": 0.6209, "perfect_crystal's_ballistic_conductance_per_fOhm_m2": 1.34, "percent_of_channels_reflected": 53.6, "program's_estimate_of_the_k_sum's_error_in_the_conductance_percent": 0.7}}, "range_across_methods_as_percent_of_their_mean": 10.9, "resistivity_that_one_such_boundary_across_a_line_every_10_nm_would_add_uOhm_cm": {"r²SCAN": 8.08, "PBEsol": 7.74, "LAK": 8.63}, "copper_calculated_likewise": {"boundary": "Σ5 (210)[001] symmetric tilt boundary", "specific_resistance_fOhm_m2": {"r²SCAN": 0.142, "PBEsol": 0.14, "LAK": 0.146}, "this_boundary's_over_that": {"r²SCAN": 5.7, "PBEsol": 5.5, "LAK": 5.9}}, "the_boundary": {"about": "In r²SCAN, for the clean boundary in the periodic bicrystal. A bond joins unlike atoms within 3.23 Å. An atom is disturbed if its neighbours lie, as a root mean square, over a tenth of the shortest bond from their places in either grain.", "lattice_constants_A": [2.983, 2.983, 2.983], "energy_J_m2": 1.788, "excess_volume_A3_per_A2": 0.31, "repeat's_area_A2": 70.1, "the_boundary's_plane_is": "a mirror", "disturbed_atoms_per_nm2": 34.3, "net_bonds_missing_per_nm2": 11.4, "shortest_distances_A": {"bicrystal": {"Al–Al": 2.47, "Al–Ru": 2.37, "Ru–Ru": 2.29}, "bulk": {"Al–Al": 2.98, "Al–Ru": 2.58, "Ru–Ru": 2.98}}}, "its_electrons": {"method": "r²SCAN", "percent_reflected_at_0.15_eV_below_the_Fermi_level_at_it_and_0.15_eV_above": [52, 52, 53]}, "structure": {"repeat_in_the_plane_A": [[7.3069, 0.0, 0.0], [2.4356, 9.5891, 0.0]], "lower_crystal": {"fills_the_heights_below_A": 2.996, "vectors_A": [[-7.3069, 0.0, 0.0], [-2.4356, -9.5891, 0.0], [1.2178, -4.0212, 0.3788]], "atoms_A": [["Ru", 0.0, -2.32, 5.08], ["Al", 0.0, 0.0, 6.216]]}, "atoms_between_A": [["Al", 4.871, 3.401, 3.183], ["Ru", 6.083, 8.194, 3.175], ["Al", 8.531, 8.967, 3.554], ["Ru", 7.306, 4.169, 3.555], ["Al", 2.427, 4.955, 3.951], ["Ru", 1.217, 0.156, 3.944], ["Al", 3.652, 0.926, 4.32], ["Ru", 4.869, 5.722, 4.322], ["Al", 7.318, 6.488, 4.677], ["Ru", 6.093, 1.696, 4.69], ["Al", 1.21, 2.48, 5.099], ["Ru", 2.431, 7.272, 5.1], ["Al", 4.866, 8.047, 5.456], ["Ru", 3.649, 3.253, 5.451], ["Al", 6.098, 4.005, 5.823], ["Ru", 7.321, 8.804, 5.819], ["Al", 0.0, 0.015, 6.234], ["Ru", 1.215, 4.807, 6.248], ["Al", 3.655, 5.561, 6.595], ["Ru", 2.439, 0.777, 6.592], ["Al", 4.884, 1.538, 6.928], ["Ru", 6.118, 6.329, 6.933], ["Ru", 7.299, 2.338, 7.394], ["Al", 8.5, 7.133, 7.417], ["Ru", 3.633, 7.881, 7.727], ["Al", 2.428, 3.086, 7.735], ["Al", 6.094, 8.627, 8.049], ["Ru", 4.883, 3.832, 8.094], ["Ru", 8.493, 9.47, 8.521], ["Al", 7.264, 4.68, 8.554], ["Al", 1.204, 0.606, 8.836], ["Ru", 2.436, 5.411, 8.897], ["Al", 4.937, 6.142, 9.096], ["Ru", 3.695, 1.328, 9.198], ["Al", 6.058, 2.211, 9.731], ["Ru", 7.232, 7.019, 9.753], ["Al", 2.359, 7.779, 9.981], ["Ru", 1.167, 2.978, 10.046], ["Al", 3.714, 3.579, 10.281], ["Ru", 4.877, 8.395, 10.33], ["Al", 7.286, 9.327, 10.925], ["Ru", 5.972, 4.537, 10.95], ["Al", 8.422, 5.329, 11.087], ["Ru", 7.279, 0.494, 11.145], ["Al", 2.417, 1.193, 11.195], ["Ru", 3.678, 5.938, 11.286], ["Al", 6.121, 6.791, 12.432], ["Al", 7.234, 2.794, 12.432], ["Al", 3.65, 8.32, 12.432], ["Ru", 4.728, 1.985, 12.432], ["Ru", 8.533, 7.599, 12.432], ["Ru", 2.405, 3.568, 12.432], ["Ru", 3.678, 5.938, 13.578], ["Al", 2.417, 1.193, 13.67], ["Ru", 7.279, 0.494, 13.719], ["Al", 8.422, 5.329, 13.778], ["Ru", 5.972, 4.537, 13.914], ["Al", 7.286, 9.327, 13.94], ["Ru", 4.877, 8.395, 14.535], ["Al", 3.714, 3.579, 14.583], ["Ru", 1.167, 2.978, 14.819], ["Al", 2.359, 7.779, 14.884], ["Ru", 7.232, 7.019, 15.112], ["Al", 6.058, 2.211, 15.134], ["Ru", 3.695, 1.328, 15.667], ["Al", 4.937, 6.142, 15.769], ["Ru", 2.436, 5.411, 15.968], ["Al", 1.204, 0.606, 16.029], ["Al", 7.264, 4.68, 16.311], ["Ru", 8.493, 9.47, 16.344], ["Ru", 4.883, 3.832, 16.771], ["Al", 6.094, 8.627, 16.816], ["Al", 2.428, 3.086, 17.13], ["Ru", 3.633, 7.881, 17.138], ["Al", 8.5, 7.133, 17.447], ["Ru", 7.299, 2.338, 17.471], ["Ru", 6.118, 6.329, 17.932], ["Al", 4.884, 1.538, 17.937], ["Ru", 2.439, 0.777, 18.273], ["Al", 3.655, 5.561, 18.27], ["Al", 0.0, 0.015, 18.631], ["Ru", 1.215, 4.807, 18.617], ["Al", 6.098, 4.005, 19.042], ["Ru", 7.321, 8.804, 19.046], ["Al", 4.866, 8.047, 19.408], ["Ru", 3.649, 3.253, 19.413], ["Al", 1.21, 2.48, 19.765], ["Ru", 2.431, 7.272, 19.765], ["Al", 7.318, 6.488, 20.188], ["Ru", 6.093, 1.696, 20.174], ["Al", 3.652, 0.926, 20.545], ["Ru", 4.869, 5.722, 20.543], ["Al", 2.427, 4.955, 20.914], ["Ru", 1.217, 0.156, 20.921], ["Al", 8.531, 8.967, 21.311], ["Ru", 7.306, 4.169, 21.31], ["Al", 4.871, 3.401, 21.682], ["Ru", 6.083, 8.194, 21.69]], "upper_crystal": {"fills_the_heights_above_A": 21.869, "vectors_A": [[7.3069, 0.0, 0.0], [2.4356, 9.5891, 0.0], [-1.2178, 4.0212, 0.3788]], "atoms_A": [["Ru", 0.0, 2.32, 17.512], ["Al", 0.0, 0.0, 18.649]]}}, "notes_on_the_results": {"doubts": ["In the transmission's longer slab r²SCAN leaves a force of 0.11 eV/Å on a relaxed atom."]}, "run_times": ["r²SCAN relaxation between two leads, in our DFT code (170 atoms): 118 s on 32 vCPUs (AMD EPYC).", "r²SCAN transmission in our DFT code (258 atoms): 5,591 s on 32 vCPUs (AMD EPYC).", "PBEsol transmission in our DFT code (258 atoms): 3,335 s on 32 vCPUs (AMD EPYC).", "LAK transmission in our DFT code, in which at least one calculation stopped for want of memory (258 atoms): 439 s on 32 vCPUs (AMD EPYC).", "LAK transmission in our DFT code (258 atoms): 297 s on one H100."]}